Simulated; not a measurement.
{"formula": "BaSrMnS3", "space_group": "Cmcm", "property": "effective masses", "method": {"name": "r²SCAN+rVV10 without spin–orbit coupling or phonons, as the bare bands' conductivity masses, averaged over each edge's carriers at 300 K", "program": "The DFT code and BoltzTraP2 26.3.1", "known_error": "We have no test on magnets or on bands as narrow as its holes', whose masses depend strongly on the functional, and whose real carriers often hop as small polarons."}, "notes": ["A carrier's mass is the harmonic mean over directions.", "The distance to the next band is the least at one k-point, among the states within 0.1 eV of the edge.", "The masses are averaged over magnetic domains.", "The moments are held in their order, which a real crystal may have lost at 300 K. Another order, even of nearly the same energy, can halve or double a heavy mass.", "The remaining notes are on the crystal's structure and ground state.", "Without a U, the gap in r²SCAN+rVV10 of a compound with moments on an open d shell can be several times too narrow.", "r²SCAN+rVV10 can choose the wrong magnetic order, or give one to a crystal that really has none."], "structure": {"cell": {"a": 4.187, "b": 13.604, "c": 11.254}, "sites": [["Ba", "4c", 0, 0.2522, 0.25], ["Sr", "4a", 0, 0, 0], ["Mn", "4c", 0, 0.5313, 0.25], ["S", "4c", 0, 0.9337, 0.25], ["S", "8f", 0, 0.3624, 0.584]], "relaxed_in": "r²SCAN+rVV10", "starting_structure": "a calculated one from the Open Quantum Materials Database"}, "values": {"electron_mass_mₑ": 0.63, "electron_masses_by_direction_mₑ": {"along a": 0.46, "along b": 0.69, "along c": 0.87}, "electron_density_of_states_mass_mₑ": 0.63, "effective_density_of_conduction_states_at_300_K_per_cm3": 1.3e+19, "distance_to_the_next_conduction_band_of_its_spin_eV": 0.35, "hole_mass_mₑ": 3.3, "hole_masses_by_direction_mₑ": {"along c": 1.5, "along b": 4.8, "along a": 28}, "hole_density_of_states_mass_mₑ": 5.4, "effective_density_of_valence_states_at_300_K_per_cm3": 3.2e+20, "distance_to_the_next_valence_band_of_its_spin_eV": 0.0}, "ground_state": {"method": "r²SCAN+rVV10", "program": "dft", "energy_above_hull_meV_per_atom": 59, "magnetic_order": "antiferromagnetic"}, "notes_on_the_results": {"notes": ["The magnetic cell is twice as large as the crystal's primitive cell. That folds the bands, so the next band can be the same one, brought from another wavevector."]}, "run_times": {"this_property": ["r²SCAN+rVV10 single point with band energies, 7 runs (24 atoms, 72 k-points, spin-polarised): from 32 s (bands at 1 k-point) to 1.8 min (bands at 320 k-points) on 16 vCPUs, summing to 8.9 min.", "BoltzTraP2, band interpolation and Boltzmann transport (24 atoms, 16 bands, 539 irreducible k-points): 13 s on 4 vCPUs (AMD EPYC).", "Together these used 2.4 vCPU-hours."]}}